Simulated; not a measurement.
{"formula": "CaAlSiO4(OH)", "space_group": "P2_12_12_1", "property": "effective masses", "method": {"name": "r²SCAN without spin–orbit coupling or phonons, as the bare bands' conductivity masses, averaged over each edge's carriers at 300 K", "program": "The DFT code and BoltzTraP2 26.3.1", "known_error": "We have no test on bands as narrow as its holes', whose masses depend strongly on the functional, and whose real carriers often hop as small polarons, while in our tests the electrons' masses of 12 semiconductors were 8% off HSE06's."}, "notes": ["A carrier's mass is the harmonic mean over directions.", "The distance to the next band is the least at one k-point, among the states within 0.1 eV of the edge.", "Coordinates of k are in the reciprocal axes of the conventional cell.", "The remaining notes are on the crystal's structure and ground state.", "The gap in r²SCAN is typically 20 to 30% too narrow, by our tests."], "values": {"electron_mass_mₑ": 0.44, "electron_masses_by_direction_mₑ": {"along a": 0.42, "along b": 0.43, "along c": 0.46}, "electron_density_of_states_mass_mₑ": 0.43, "effective_density_of_conduction_states_at_300_K_per_cm3": 7.2e+18, "conduction_bottom_at": "Γ", "distance_to_the_next_conduction_band_eV": 1.41, "hole_mass_mₑ": 4.7, "hole_masses_by_direction_mₑ": {"along c": 3.8, "along a": 4.5, "along b": 6.3}, "hole_density_of_states_mass_mₑ": 6.8, "effective_density_of_valence_states_at_300_K_per_cm3": 4.4e+20, "valence_top_at": "near k = (0.22, 0, 0)", "distance_to_the_next_valence_band_eV": 0.03}, "structure": {"cell": {"a": 5.68, "b": 7.048, "c": 8.529}, "sites": [["Ca", "4a", 0.0297, 0.1376, 0.3361], ["Al", "4a", 0.243, 0.2612, 0.9951], ["H", "4a", 0.0189, 0.9777, 0.0081], ["Si", "4a", 0.0124, 0.6192, 0.8099], ["O", "4a", 0.0046, 0.1039, 0.0652], ["O", "4a", 0.0101, 0.9286, 0.5715], ["O", "4a", 0.0726, 0.7878, 0.9316], ["O", "4a", 0.2322, 0.1475, 0.79], ["O", "4a", 0.2417, 0.6122, 0.6924]], "relaxed_in": "r²SCAN", "starting_structure": "a measured one from the Crystallography Open Database"}, "ground_state": {"method": "r²SCAN", "program": "dft", "energy_above_hull_meV_per_atom": 0, "magnetic_order": "none"}, "run_times": {"this_property": ["r²SCAN single point with band energies, 6 runs (36 atoms, 24 k-points): from 18 s (bands at 27 k-points) to 76 s (bands at 320 k-points) on 16 vCPUs (AMD EPYC), summing to 4.2 min.", "r²SCAN single point with band energies (36 atoms, 24 k-points, bands at 1 k-point): 20 s on 4 vCPUs (AMD EPYC).", "BoltzTraP2, band interpolation and Boltzmann transport (36 atoms, 7 bands, 481 irreducible k-points): 11 s on 4 vCPUs (Intel Xeon).", "Together these used 70 vCPU-minutes."]}}